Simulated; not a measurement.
{"formula": "HfMnRh2", "space_group": "P4/mmm", "property": "altermagnetism and spin splitting", "method": {"name": "r²SCAN", "program": "dft", "known_error": "Its classing of a given order agreed with a second analysis for all 137 antiferromagnets in our tests, so it is as sure as the calculated order and structure."}, "notes": ["The values leave out spin–orbit coupling.", "The remaining notes are on the crystal's structure and ground state.", "r²SCAN can give a metal moments that are too large, or that the real one lacks, and can choose the wrong order."], "values": {"is_altermagnet": false, "largest_spin_moment_within_a_sphere_μB": 4.14}, "structure": {"cell": {"a": 3.21, "c": 6.12}, "sites": [["Hf", "1a", 0, 0, 0], ["Mn", "1b", 0, 0, 0.5], ["Rh", "2h", 0.5, 0.5, 0.2529]], "relaxed_in": "r²SCAN", "starting_structure": "a calculated one from the Open Quantum Materials Database"}, "ground_state": {"method": "r²SCAN", "program": "dft", "energy_above_hull_meV_per_atom": 33, "magnetic_order": "antiferromagnetic"}, "notes_on_the_results": {"notes": ["In the calculated order, spins are parallel out to 4.54 Å, and opposed in all of the Mn–Mn pairs at 6.12 Å and in none at 6.42 Å. The real crystal's pattern can be another.", "It isn't an altermagnet, since a translation takes one spin's atoms to the other's, which makes the two spins' bands the same at every k-point. None of the orders that were searched is one.", "The remaining notes are on the crystal's structure and ground state.", "The crystal lies 33 meV per atom above another structure of this formula, one from OQMD in space group P4/mmm too but with its atoms arranged differently."]}}